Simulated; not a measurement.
{"formula": "C5H5N3OS", "space_group": "P2_1/c", "property": "Bader charges", "method": {"name": "r²SCAN+rVV10, with Bader's analysis of the density", "program": "our DFT code", "known_error": "In our tests on over 100 crystals, our DFT code's and VASP's mean charges of an element differed by 0.01 e in the median, and by about 0.3 e at most, in perchlorates, where our DFT code's match a calculation with all the electrons."}, "notes": ["Sites are numbered by element in the order of the structure's list, and are given only where an element's atoms differ by 0.05 e or more.", "A Bader charge is not an oxidation state: in a salt it's usually smaller, and in an alloy it also counts how the atoms share the space.", "Our own script averages the atoms' charges, and gives any maximum of the density on a bond between two like atoms of a non-metal or metalloid to those atoms.", "The remaining notes are on the crystal's structure and ground state.", "In a crystal of molecules, the gap in r²SCAN+rVV10 was typically 35 to 45% narrower than by G₀W₀ in our tests."], "structure": {"cell": {"a": 4.277, "b": 13.37, "c": 11.425, "beta": 94.83}, "sites": [["C", "4e", 0.0415, 0.2108, 0.2968], ["C", "4e", 0.1453, 0.6955, 0.1109], ["C", "4e", 0.2602, 0.7325, 0.5358], ["C", "4e", 0.2678, 0.603, 0.0742], ["C", "4e", 0.3391, 0.5614, 0.6659], ["H", "4e", 0.2089, 0.5944, 0.7342], ["H", "4e", 0.3016, 0.0192, 0.1642], ["H", "4e", 0.3452, 0.0377, 0.5813], ["H", "4e", 0.4112, 0.0768, 0.8191], ["H", "4e", 0.4418, 0.2464, 0.6018], ["O", "4e", 0.2181, 0.5153, 0.1206], ["N", "4e", 0.1951, 0.2233, 0.2193], ["N", "4e", 0.4339, 0.7176, 0.9637], ["N", "4e", 0.4409, 0.6175, 0.9841], ["S", "4e", 0.194, 0.6049, 0.521]], "relaxed_in": "r²SCAN+rVV10", "starting_structure": "a measured one from the Crystallography Open Database"}, "values": {"mean_charges_e": {"C": 0.53, "H": 0.28, "O": -1.24, "N": -1.0, "S": 0.18}, "charges_of_unlike_sites_e": {"C1": 0.93, "C2": 0.16, "C3": 0.38, "C4": 1.31, "C5": -0.13, "H1": 0.06, "H2": 0.09, "H3": 0.65, "H4": 0.07, "H5": 0.55, "N1": -1.33, "N2": -0.88, "N3": -0.79}, "mean_basin_volumes_Å3": {"C": 9.0, "H": 4.8, "O": 17.8, "N": 16.2, "S": 25.9}}, "ground_state": {"method": "r²SCAN+rVV10", "program": "our DFT code", "energy_above_hull_meV_per_atom": 269, "magnetic_order": "none"}, "notes_on_the_results": {"notes": ["The remaining notes are on the crystal's structure and ground state.", "Its volume ends 7% smaller than in the measured structure from which it began. The calculation leaves out thermal and zero-point expansion."]}, "run_times": {"this_property": ["Our DFT code, r²SCAN+rVV10 single point with Bader charges (60 atoms, 56 k-points): 60 s on 16 vCPUs (Intel Xeon)."]}}